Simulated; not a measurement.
{"formula": "SrFe2As2", "space_group": "I4/mmm", "property": "the optical frequencies, with the atoms that move in each", "method": {"name": "lattice dynamics at Γ, starting from the crystal as relaxed in MS2", "program": "VASP 6.6.1", "run_in": "MS2", "as_run": ["VASP calculated the vibrations at Γ from displacements in MS2, for the relaxed crystal, in its magnetic order and averaged over that order's domains."], "in_general": "The harmonic frequencies at the zone centre of the primitive cell are calculated in the ground state's own method and magnetic order, for a metal or an insulator. They leave out the longitudinal shift, anharmonicity and the rest of the zone, so they can't show that a crystal is stable. Against 15 or more crystals' measurements, r²SCAN's and HSE06's highest frequency was typically 2 or 3% off, more if soft. Our DFT code gives the force constants, or VASP the forces on displaced atoms, from which our own scripts take them. The scripts impose the crystal's symmetry and the acoustic sum rule, and find the modes."}, "notes": ["VASP calculated the vibrations at Γ from displacements in MS2, for the relaxed crystal, in its magnetic order and averaged over that order's domains."], "values": {"lowest_optical_vibration_at_Γ_in_cm⁻¹": 104, "highest_vibration_at_Γ_without_the_longitudinal_shift_in_cm⁻¹": 268}, "structure": {"cell": {"a": 3.931, "c": 12.442}, "sites": [["Sr", "2a", 0, 0, 0], ["Fe", "4d", 0, 0.5, 0.25], ["As", "4e", 0, 0, 0.3605]], "relaxed_in": "MS2", "starting_structure": "a measured one from the Crystallography Open Database"}, "notes_on_the_results": {"notes": ["Optical vibrations at Γ in cm⁻¹, each with the element that has the largest share of its kinetic energy: 104 (74% Sr), 105 (×2, 74% Sr), 106 (×2, 68% As), 188 (100% As), 212 (100% Fe), 246 (×2, 53% Fe), 252 (61% Fe), 268 (×2, 68% Fe).", "Each element's frequency in cm⁻¹, if one of its atoms moved in every primitive cell, all in step, with the other atoms held, as a root mean square over sites and directions: Sr 92, Fe 207 and As 174. That leaves out the forces between an atom and its own copies, the nearest 3.9 Å away, so an atom that moved alone could be far faster. The root mean square of all the frequencies at Γ, with the three acoustic ones as zero, is 176 cm⁻¹."]}, "run_times": {"this_calculation": ["VASP, MS2 forces in one displaced cell for Γ phonons, 12 runs (10 atoms, 504 k-points, spin-polarised): 20 min to 2.1 h each on 16 vCPUs, summing to 12 h."]}}